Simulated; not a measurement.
{"formula": "CuAlTe2", "space_group": "I-42d", "property": "point defect", "of": {"defect": "interstitial Cu"}, "method": {"name": "r²SCAN+rVV10 supercell at one k-point, searched from several starting structures in PBEsol, corrected for its size, and set against HSE06's band edges", "program": "VASP 6.6.1, with our DFT code for the band edges and the permittivity, and pydefect 0.10.1 for the correction", "known_error": "This sort of defect wasn't checked systematically, but donors' levels deeper than 0.1 eV were 0.4 eV from measured ones on average, and anion vacancies' 0.6 eV; formation energies were 0.5 eV off for Schottky and Frenkel pairs, nearly all in halides, and a like calculation of neutral oxygen vacancies was 0.8 eV off."}, "notes": ["Charges from +3 to −3 were calculated, in a supercell of 48 atoms whose images lie 11.2 Å apart. There, at one mean-value k-point, away from Γ, VASP relaxed 14 defect structures with PBEsol, and then, with r²SCAN+rVV10, the best at each charge that the defect held. A relaxation stops, often at its first step in the second functional, once it is predicted to gain under 4 meV more in the first or 8 meV in the second, and that gain is counted. One that runs out of steps may have up to 50 meV left. The size correction (after Kumagai and Oba) uses a static permittivity of 9.9 to 10.3 by axis.", "Where Cu has a partly filled d or f shell, its levels are less sure, since r²SCAN misplaces such a shell.", "The remaining notes are on the crystal's structure and ground state.", "r²SCAN+rVV10 puts Cu's and Ag's filled d levels too high, so such a compound's gap is typically 0.6 to 1.1 eV too narrow, and can close.", "With spin–orbit coupling a gap in r²SCAN+rVV10 is usually too narrow, so it needn't be nearer the real one than the gap without."], "values": {"host_band_gap_eV": 2.26, "stable_charges": [1, 0, -1], "transition_levels": [{"charges": "+1/0", "above_valence_band_eV": 1.34, "below_conduction_band_eV": 0.92}, {"charges": "0/-1", "above_valence_band_eV": 1.46, "below_conduction_band_eV": 0.8}], "formation_energy_with_fermi_level_at_valence_band_top_eV": {"+1": 0.58, "0": 1.92, "-1": 3.38, "-2": 6.21, "-3": 8.71}, "formation_energy_with_fermi_level_in_mid_gap_eV": 1.71, "growth_for_these_energies": {"favours_the_defect": "most", "chemical_potentials_from_elements_at_0_K_eV": {"Cu": 0.0}, "in_equilibrium_with": ["elemental Cu"]}, "opposite_growth": {"chemical_potentials_from_elements_at_0_K_eV": {"Cu": -0.27}, "in_equilibrium_with": ["elemental Te", "solid CuAl₅Te₈ (structure by analogy)"], "adds_to_formation_energy_eV": 0.27}, "unpaired_electrons": {"+1": 0, "0": 1, "-1": 0}, "capture_of_a_carrier": {"charge_before": 0, "captures": "hole", "zero_phonon_line_eV": 1.34, "relaxation_energy_eV": 0.34, "mean_phonon_energy_meV": 22, "huang_rhys_factor": 15.5, "classical_barrier_to_nonradiative_capture_eV": 0.72, "emission_peak_if_radiative_eV": 0.99, "emission_width_at_300_K_eV": 0.32}}, "structure": {"cell": {"a": 6.014, "c": 11.955}, "sites": [["Cu", "4a", 0, 0, 0], ["Al", "4b", 0, 0, 0.5], ["Te", "8d", 0.2408, 0.25, 0.125]], "relaxed_in": "r²SCAN+rVV10", "starting_structure": "a calculated one from the Materials Project"}, "ground_state": {"method": "r²SCAN+rVV10", "program": "our DFT code", "energy_above_hull_meV_per_atom": 0, "magnetic_order": "none"}, "notes_on_the_results": {"notes": ["Aligned by the mean electrostatic potential, HSE06's valence-band top lies 0.48 eV below r²SCAN+rVV10's, and its conduction-band bottom 0.07 eV above r²SCAN+rVV10's, whose gap is 1.71 eV with the supercell's settings. These values leave out spin–orbit coupling, which narrows the ground state's gap by 0.16 eV. Unless it is said below, a deep level stays put while those edges move, so its depth changes by that edge's shift.", "At a charge of +1, it has 2 Cu at 2.51 Å, 2 Al at 2.69 Å and 6 Te at 2.99 to 3.04 Å. At a charge of 0, with one unpaired electron and 30% of the atoms' spin on one Cu, it has 2 Cu at 2.47 to 2.50 Å, 2 Al at 2.59 Å and 3 Te at 2.77 to 3.02 Å. At a charge of −1, it has 2 Al at 2.40 Å, 2 Cu at 2.47 to 2.51 Å and 1 Te at 2.67 Å.", "At a charge of 0 the defect can capture a hole from the valence-band top, which frees 1.34 eV. The atoms then move, by 7.0 amu^½ Å in mass-weighted distance, and give 0.34 eV to phonons, so the emission peaks at 0.99 eV. Of that relaxation, 0.03 eV is the correction for the cell's size, mostly for the ions' polarisation beyond it. The motion and its forces are only those within the cell. By the forces that set off that motion, the phonons' mean energy is 22 meV, and so the Huang–Rhys factor is 15. That makes the band 0.21 eV wide at half its height in the cold, and 0.32 eV at 300 K. The two states' parabolas cross 0.72 eV up, which is the classical barrier to capture without light. Any error in HSE06's gap passes into these energies. Stiff modes rule the phonons' mean energy, so the Huang–Rhys factor is a lower bound. In our tests in GaN, this method's emission peaks were 0.15 to 0.9 eV too low.", "At a charge of −2, where it isn't stable, the last carriers may be the band's own, which only so small a cell holds near the defect. The charge 0 is stable by only 0.06 eV, which is within this method's error, so it may not be stable at all. Each charge's spin was chosen in PBEsol, at a k-point that splits degenerate levels, so a higher one may be the true one. Only its likeliest places were calculated, so a lower one may have been missed. Only the nearest neighbours are listed, so longer bonds may be left out."]}, "run_times": {"this_property": ["Our DFT code, r²SCAN single point, 2 runs (8 atoms): 8 s (75 k-points) and 12 s (200 k-points) on 4 vCPUs (AMD EPYC).", "Our DFT code, r²SCAN single point with band energies, 3 runs (8 atoms): from 6 s (5×5×5 k-mesh, bands at 4 k-points) to 10 s (75 k-points, bands at 49 k-points) on 4 vCPUs (AMD EPYC), summing to 23 s.", "Our DFT code, HSE06 single point with band energies (8 atoms, 75 k-points, bands at 4 k-points): 73 s on 16 vCPUs (AMD EPYC).", "Our DFT code, r²SCAN DFPT Γ-point phonons, permittivity and Born charges with their ground state (8 atoms, 75 k-points, 7×7×7 k-mesh for the density and further k-points of its own for the field's response): 46 s on 16 vCPUs (AMD EPYC).", "pydefect, finite-size charge corrections, 18 runs: 2 to 4 s each on 4 vCPUs (AMD EPYC), summing to 46 s.", "Its runs, timed or not, include those on the perfect crystal, and any on an element, but not those behind its hull of competing phases."]}}